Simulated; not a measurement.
{"formula": "Ni3PtGa4", "space_group": "R3", "property": "orbital make-up of the electronic states", "method": {"name": "r²SCAN, with Löwdin's projections of the states", "program": "our DFT code", "known_error": "In our tests on 61 crystals, our DFT code and VASP agreed within 0.05 eV on a centre and 1 point on a share nine times in ten, but another choice of orbitals often changes a share by 10 to 60% of itself, and typically moves a centre by 0.1 eV, or by 0.3 for an early metal's d and 0.7 for a metal's p."}, "notes": ["Our DFT code projects the states on free atoms' orbitals, made orthogonal by Löwdin's method, and our own script averages over energy, so counts and shares are approximate.", "A shell's centre is the mean energy of the middle 80% of its filled states, over all its element's atoms, and its marks are the means around their 10% and 90% points. Its count includes its share of the bonds, so a formally empty shell has one too.", "Energies are from the Fermi level, and states are counted down to −12 eV, or −17 for Ga 4s and Ga 4p. A shell may have gaps between its marks, so its centre is a mean and needn't be a level. Weight in a distant band can pull a mark far out, and the centre too.", "Densities of states are of both spins, and are converged to about 5%, except beside narrow peaks and in dips. Those at the Fermi level are averaged over about 0.1 eV, so beside a steep edge they take in its tail.", "The rest of the states lies in shells that aren't named, such as most elements' outer s, or in no orbital, as between the atoms. Most metals' empty p shells aren't projected on, so their neighbours' counts and shares take in part of that weight.", "These states are calculated without spin–orbit coupling, which would split Pt 5d."], "structure": {"cell": {"a": 6.636, "c": 8.178}, "sites": [["Ni", "9b", 0.0235, 0.7622, 0], ["Pt", "3a", 0, 0, 0.5195], ["Ga", "3a", 0, 0, 0.2138], ["Ga", "9b", 0.1039, 0.4044, 0.4398]], "relaxed_in": "r²SCAN", "starting_structure": "a calculated one from the Materials Project"}, "values": {"filled_shells": {"Ni 3d": {"electrons_per_atom": 8.9, "centre_eV": -1.84, "lower_mark_eV": -3.4, "upper_mark_eV": -0.8}, "Pt 5d": {"electrons_per_atom": 8.9, "centre_eV": -4.1, "lower_mark_eV": -6.2, "upper_mark_eV": -1.7}, "Ga 4s": {"electrons_per_atom": 1.1, "centre_eV": -7.09, "lower_mark_eV": -10.4, "upper_mark_eV": -2.2}, "Ga 4p": {"electrons_per_atom": 2.3, "centre_eV": -4.33, "lower_mark_eV": -8.9, "upper_mark_eV": -1.0}}, "states_at_the_fermi_level_per_eV_per_atom": 0.29, "mean_states_per_eV_per_atom_in_ranges_from_the_fermi_level": {"−1.5 to 0 eV": 1.03, "−0.3 to 0 eV": 0.51, "0 to 0.3 eV": 0.17, "0 to 1.5 eV": 0.23}, "shares_at_the_fermi_level_percent": {"Ni 3d": 49, "Ga 4p": 31, "Pt 5d": 7, "Ga 4s": 7, "the rest": 6}, "states_at_the_fermi_level_per_eV_per_atom_of_its_element": {"Ni 3d": 0.38, "Pt 5d": 0.18, "Ga 4s": 0.041, "Ga 4p": 0.18}}, "ground_state": {"method": "r²SCAN", "program": "our DFT code", "energy_above_hull_meV_per_atom": 16, "magnetic_order": "none"}, "notes_on_the_results": {"notes": ["Within 1.5 eV of the Fermi level the density of states, per eV and atom and averaged over about 0.1 eV, is highest (2.24) at −1.45 eV. It stays above half of that from −2.58 to −0.93 eV, which reaches beyond those 1.5 eV. Within 1.5 eV of the Fermi level it is lowest (0.13) at +0.30 eV."]}, "run_times": {"this_property": ["Our DFT code, r²SCAN single point with density of states (8 atoms, 8×8×8 k-mesh, 14×14×14 k-mesh for the density of states): 45 s on 16 vCPUs (AMD EPYC)."]}}